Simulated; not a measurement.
{"material": "AlN with Ca on 16.7% of the cation sites and Zr on 16.7% of the cation sites, as a (0001) film at +3% biaxial strain", "series": ["AlN with 8 X on cation sites and 8 Zr on cation sites, in a cell of 48 formula units, as a film at +3% strain: the element X changes", "AlN with 8 Ca on cation sites and 8 X on cation sites, in a cell of 48 formula units, as a film at +3% strain: the element X changes", "AlN with n Ca on cation sites and n Zr on cation sites, in a cell of 48 formula units, as a film at +3% strain: the number n changes", "AlN with 8 Ca on cation sites and 8 Zr on cation sites, in a cell of 48 formula units, as a film: the strain changes"], "method": "Plane-wave PAW DFT in our DFT code, with static nuclei, in a neutral periodic cell of 48 formula units, Al32Ca8Zr8N48. Structures were searched with the learned potential PET-MAD, which also proposed the steps, and relaxed on r²SCAN+rVV10's forces at the k-point (¼, ¼, ¼). Values in r²SCAN, PBEsol and LDA are each relaxed again in that functional, on its own lattice, and HSE06's are single points on the r²SCAN+rVV10 structures. Energies, gaps and charges are taken on four k-points that include Γ, after a search for lower electronic states, which also tries spin in the main method, and in the others if the gap is narrow. A gap is between the last filled and the first empty level there, a defect's included. The smooth cutoff is centred at 570 eV, or 510 eV in HSE06. The film is a bulk cell with no surfaces, whose plane is held at this strain from the same composition's stress-free wurtzite phase (positive is tensile). Its height is free. The cations are in one fixed quasi-random arrangement. Coordinations are Hoppe's effective ones, with their weighted bond lengths. The layered structure is the wurtzite's own cell, relaxed with each column's mean buckling held at zero, so it needn't be a minimum. Two cells' levels are lined up by the mean electrostatic potential at their N atoms. There is no vibrational, surface or interface energy.", "known_errors": ["The checks against measurements give mean differences, for r²SCAN+rVV10 unless another method is named. Our marks were set beforehand. A value's is in brackets, and changes between compositions or stresses have to be within 50% of their size, with 80% going the right way.", "The lattice constant a, against AlScN and GaScN films: 0.8% off on 13 values (mark 1%); the changes are 31% off; 9 of 9 go the right way. This met our marks.", "The ratio c/a, against AlScN, AlBN, GaScN and ZnMgO films: 0.9% off on 20 values (mark 1.5%); the changes are 33% off; 12 of 12 go the right way. This met our marks.", "The HSE06 gap, against AlScN, AlBN, AlYN and ZnMgO films: 12% off on 13 values (mark 10%); the changes are 39% off; 7 of 8 go the right way. This missed our marks.", "The dopant's share past which rock salt is lower than wurtzite, against where it first appears in films: 33% off on 4 values (mark 25%). This missed our marks. It's 49% against 35 to 40% in AlScN, 37% against 58% in ZnMgO, and 19% against 30% in AlCrN.", "Other dopants weren't checked, nor the effects of vacancies or strain.", "VASP's r²SCAN+rVV10 differs by 1% on 7 energies (of 339 meV per formula unit on average).", "In undoped crystals, on 33 energies (of 350 meV per formula unit on average), the differences from the RPA are 3% for r²SCAN+rVV10, 5% for r²SCAN, 9% for PBEsol, 6% for LDA and 4% for HSE06.", "A doped cell's stress-free phases are searched twice, the second time harder. So a lower form may remain.", "Another quasi-random arrangement of the dopants changed 36 energies between phases by 5% on average, and 27 meV per formula unit at most."], "energy_over_the_wurtzite_phase_meV_per_formula_unit": {"layered hexagonal (held flat)": {"r²SCAN+rVV10": 150.8, "r²SCAN": 160.9, "PBEsol": 113.5, "LDA": 107.3, "HSE06": 150.9, "methods_agree_on_the_sign": "yes"}}, "lowest_of_these": {"r²SCAN+rVV10": "wurtzite", "r²SCAN": "wurtzite", "PBEsol": "wurtzite", "LDA": "wurtzite", "HSE06": "wurtzite"}, "changes": {"from": "AlN with Ca on 16.7% of the cation sites and Zr on 16.7% of the cation sites, as a (0001) film at 0% biaxial strain", "the layered hexagonal (held flat) phase's energy over the wurtzite phase's, in meV per formula unit": {"r²SCAN+rVV10": -156.7, "r²SCAN": -154.5, "PBEsol": -150.7, "LDA": -153.9, "HSE06": -154.9, "methods_agree_on_the_sign": "yes"}, "the wurtzite phase's gap, in eV": {"r²SCAN+rVV10": -0.14, "r²SCAN": -0.13, "PBEsol": -0.16, "LDA": -0.19, "HSE06": -0.14, "methods_agree_on_the_sign": "yes"}, "the wurtzite phase's last filled and first empty levels, in eV": {"HSE06": [0.04, -0.09]}}, "phases": {"wurtzite": {"search": "PET-MAD relaxed 17 starts, of which 17 kept this phase, and r²SCAN+rVV10 refined 1.", "r²SCAN+rVV10": {"a_A": 3.405, "c_A": 4.976, "c_over_a": 1.461, "mean_u": 0.405, "least_and_most_buckling_of_a_column_A": [0.11, 0.65], "volume_per_cation_site_A3": 24.98, "by_element": {"Al": {"coordination": 3.8, "bond_A": 1.932, "bader_charge_e": 2.48}, "Ca": {"coordination": 4.3, "bond_A": 2.318, "bader_charge_e": 1.44}, "Zr": {"coordination": 4.0, "bond_A": 2.09, "bader_charge_e": 2.28}, "N": {"coordination": 3.5, "bond_A": 1.972, "bader_charge_e": -2.27}}, "mean_stress_in_the_plane_GPa": 7.6}, "r²SCAN": {"a_A": 3.409, "c_A": 4.995}, "PBEsol": {"a_A": 3.409, "c_A": 4.948}, "LDA": {"a_A": 3.384, "c_A": 4.891}, "gap_eV": {"r²SCAN+rVV10": 1.77, "r²SCAN": 1.8, "PBEsol": 1.42, "LDA": 1.34, "HSE06": 2.53}}, "layered hexagonal (held flat)": {"r²SCAN+rVV10": {"a_A": 3.405, "c_A": 4.517, "c_over_a": 1.327, "mean_u": 0.5, "least_and_most_buckling_of_a_column_A": [0.0, 0.0], "volume_per_cation_site_A3": 22.67, "by_element": {"Al": {"coordination": 3.9, "bond_A": 1.927, "bader_charge_e": 2.5}, "Ca": {"coordination": 4.7, "bond_A": 2.246, "bader_charge_e": 1.39}, "Zr": {"coordination": 4.5, "bond_A": 2.093, "bader_charge_e": 2.29}, "N": {"coordination": 3.7, "bond_A": 1.975, "bader_charge_e": -2.28}}, "mean_stress_in_the_plane_GPa": -8.0}, "r²SCAN": {"a_A": 3.409, "c_A": 4.532}, "PBEsol": {"a_A": 3.409, "c_A": 4.493}, "LDA": {"a_A": 3.384, "c_A": 4.447}, "gap_eV": {"r²SCAN+rVV10": 0.95, "r²SCAN": 0.98, "PBEsol": 0.63, "LDA": 0.57, "HSE06": 1.63}, "last_filled_and_first_empty_levels'_shifts_from_the_wurtzite_phase_eV": {"HSE06": [0.4, -0.5]}}}, "r²SCAN+rVV10_structure_of_the_wurtzite_phase": {"cell_A": [[10.214, 0.0, 0.0], [0.0, 11.795, 0.0], [0.0, 0.0, 9.952]], "fractional_positions": {"Al": "0.9971 0.0123 0.0015; 0.1655 0.2398 0.0050; 0.0007 0.1567 0.2525; 0.9931 0.0084 0.5054; 0.1496 0.2579 0.5043; 0.9949 0.1728 0.7521; 0.1579 0.4118 0.7483; 0.9854 0.6736 0.2625; 0.1583 0.9320 0.2570; 0.9886 0.4964 0.5175; 0.9881 0.6710 0.7433; 0.1573 0.9211 0.7535; 0.3275 0.1657 0.2641; 0.5087 0.4059 0.2638; 0.5117 0.2483 0.5033; 0.3388 0.4964 0.0165; 0.5067 0.7387 0.0000; 0.5147 0.9232 0.2649; 0.5244 0.7524 0.5058; 0.5103 0.8997 0.7495; 0.8348 0.2432 0.9960; 0.6717 0.1569 0.2618; 0.6761 0.9965 0.5067; 0.8336 0.2435 0.5071; 0.6740 0.1655 0.7443; 0.8286 0.4103 0.7496; 0.6564 0.4930 0.9999; 0.8360 0.9247 0.2645; 0.6793 0.5006 0.5090; 0.8280 0.7555 0.5119; 0.6761 0.6633 0.7537; 0.8430 0.9313 0.7474", "Ca": "0.1587 0.4068 0.2314; 0.3426 0.9936 0.9883; 0.3421 0.9981 0.4909; 0.3259 0.1611 0.7261; 0.5065 0.4178 0.7363; 0.3384 0.6797 0.7474; 0.6685 0.0029 0.9878; 0.8234 0.7674 0.9789", "Zr": "0.9936 0.4990 0.9760; 0.1557 0.7575 0.0020; 0.1526 0.7570 0.4956; 0.5006 0.2541 0.0008; 0.3413 0.6723 0.2385; 0.3249 0.4895 0.4901; 0.8310 0.4076 0.2457; 0.6773 0.6672 0.2419", "N": "0.9956 0.0012 0.1982; 0.1622 0.2175 0.1936; 0.9931 0.1679 0.4446; 0.1386 0.4191 0.4582; 0.0056 0.0132 0.6930; 0.1326 0.2640 0.6923; 0.0005 0.1750 0.9461; 0.1754 0.4134 0.9649; 0.9730 0.5245 0.1860; 0.1499 0.7558 0.2189; 0.9799 0.6576 0.4564; 0.1348 0.9206 0.4424; 0.9931 0.4997 0.7171; 0.1336 0.7626 0.6998; 0.0055 0.6645 0.9316; 0.1415 0.9203 0.9475; 0.3385 0.9972 0.2377; 0.5062 0.2449 0.2171; 0.3270 0.2048 0.4531; 0.5221 0.4146 0.4576; 0.3340 0.9571 0.7198; 0.5247 0.2349 0.6865; 0.3278 0.1856 0.9549; 0.4936 0.4260 0.9693; 0.3585 0.4977 0.2198; 0.5118 0.7626 0.1977; 0.3441 0.6762 0.4561; 0.5363 0.9017 0.4489; 0.3034 0.4918 0.6880; 0.5371 0.7473 0.6874; 0.3345 0.6603 0.9982; 0.5131 0.8783 0.9339; 0.6732 0.0011 0.2216; 0.8359 0.2347 0.1922; 0.6754 0.1643 0.4505; 0.8346 0.4123 0.4550; 0.6747 0.0010 0.7000; 0.8345 0.2508 0.6968; 0.6763 0.1885 0.9339; 0.8169 0.4078 0.9510; 0.6589 0.4872 0.1970; 0.8410 0.7647 0.2177; 0.6764 0.6608 0.4489; 0.8390 0.9181 0.4594; 0.6999 0.5121 0.6929; 0.8327 0.7544 0.7059; 0.6483 0.6442 0.9516; 0.8595 0.9425 0.9282"}}, "run_times": ["one phase's search with PET-MAD, and its r²SCAN+rVV10 relaxations in our DFT code, 2 runs (96 atoms): 194 to 240 s each on 8 vCPUs (AMD EPYC).", "one phase's r²SCAN+rVV10 relaxations in our DFT code as a clamped film, with starts and steps from PET-MAD (96 atoms): 144 s on 8 vCPUs (Intel Xeon).", "one route's r²SCAN+rVV10 relaxations and elastic bands in our DFT code, with starts and steps from PET-MAD (96 atoms): 725 s on 8 vCPUs (AMD EPYC 9755).", "r²SCAN+rVV10 single points in our DFT code, with a search for lower electronic states and Bader charges (96 atoms): 829 s on 8 vCPUs (AMD EPYC 9755).", "the phases, bands and saddle relaxed again in r²SCAN, in our DFT code, with steps from PET-MAD (96 atoms): 529 s on 8 vCPUs (AMD EPYC 9755).", "r²SCAN single points in our DFT code, with a search for lower electronic states (96 atoms): 245 s on 8 vCPUs (AMD EPYC 9755).", "the phases, bands and saddle relaxed again in PBEsol, in our DFT code, with steps from PET-MAD (96 atoms): 407 s on 8 vCPUs (AMD EPYC 9755).", "PBEsol single points in our DFT code, with a search for lower electronic states (96 atoms): 220 s on 8 vCPUs (AMD EPYC 9755).", "the phases, bands and saddle relaxed again in LDA, in our DFT code, with steps from PET-MAD (96 atoms): 467 s on 8 vCPUs (AMD EPYC 9755).", "LDA single points in our DFT code, with a search for lower electronic states (96 atoms): 284 s on 8 vCPUs (AMD EPYC 9755).", "HSE06 single points in our DFT code, with a search for lower electronic states (96 atoms): 58 s on one H100."]}